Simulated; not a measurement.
{"formula": "YZrBi", "space_group": "P4/nmm", "property": "magnetic ordering temperature, exchange couplings and magnons", "method": {"name": "r²SCAN linear response, with a classical Monte Carlo", "program": "The DFT code and UppASD 6.0.2"}, "notes": ["The spins are turned slightly, with all the electrons free to relax, and the energy is mapped on E = −Σ J e·e over pairs of unit vectors, so a positive J favours parallel spins.", "The Curie–Weiss temperature is much rougher than an ordering temperature, and can have the wrong sign where couplings compete.", "A coupling's neighbours are the number of such pairs that an atom of its first site has, on average.", "The values leave out spin–orbit coupling.", "The remaining notes are on the crystal's structure and ground state.", "r²SCAN+rVV10 can give a metal moments that are too large, or that the real one lacks, and can choose the wrong order."], "caution": "Some of these results are doubtful; see the notes after them.", "values": {"curie_temperature_K": 53, "mean_field_temperature_K": 79, "curie_weiss_temperature_K": 77, "model_keeps_the_order": true, "magnon_bandwidth_meV": 274, "mean_spins_with_what_they_induce_μB": {"Y": 0.33, "Zr": 0.19}, "chief_couplings": [{"pair": "Zr–Zr", "distance_Å": 3.07, "neighbours": 4, "J_meV": -0.3}, {"pair": "Zr–Zr", "distance_Å": 6.14, "neighbours": 4, "J_meV": -0.88}, {"pair": "Y–Zr", "distance_Å": 3.67, "neighbours": 4, "J_meV": 0.24}, {"pair": "Y–Zr", "distance_Å": 5.69, "neighbours": 8, "J_meV": 0.27}, {"pair": "Y–Zr", "distance_Å": 5.85, "neighbours": 4, "J_meV": 0.9}, {"pair": "Y–Y", "distance_Å": 3.94, "neighbours": 4, "J_meV": 5.16}, {"pair": "Y–Y", "distance_Å": 6.14, "neighbours": 4, "J_meV": -1.26}, {"pair": "Y–Y", "distance_Å": 7.29, "neighbours": 8, "J_meV": -0.68}]}, "structure": {"origin_choice": 2, "cell": {"a": 4.341, "c": 8.4}, "sites": [["Y", "2c", 0.25, 0.25, 0.353], ["Zr", "2a", 0.75, 0.25, 0], ["Bi", "2c", 0.25, 0.25, 0.7356]], "relaxed_in": "r²SCAN+rVV10", "starting_structure": "a calculated one from the Alexandria database"}, "ground_state": {"method": "r²SCAN+rVV10", "program": "dft", "energy_above_hull_meV_per_atom": 39, "magnetic_order": "ferromagnetic", "kind_of_order_is_decided_in_this_method": false}, "notes_on_the_results": {"notes": ["No d or f shell in it has a moment of over 0.25 μB, so the model takes the atoms with the largest moments for its spins. Such moments needn't act as rigid spins, so its temperatures may be far off.", "In this calculation it is a metal.", "All of one atom's couplings add up to: Y +26.1, Zr +5.57 meV. The model fades them out between 12 and 24 Å, and each sum is of the faded ones, though the chief couplings are given whole. Couplings that aren't listed change these sums markedly.", "In the model this order is stable against every small turn, so no spiral, canting or other order lies lower.", "Moments this small change their size as they turn, which the model leaves out, so the temperatures may be wrong by a factor of two or more. Couplings that oppose this order cancel 48% of those that favour it. The Monte Carlo's figure is sensitive to errors in that share.", "The magnons are from linear spin-wave theory without anisotropy, and the stiffness D of ħω = Dq² is 746 meV Å², the geometric mean of three principal values that run from 530 to 1500. That is an exchange stiffness A of 1.9 pJ/m. But the long waves depend too much on distant couplings for that to be given as a value. The higher magnons would be broadened by the electrons' spin flips. The model holds these small moments at a fixed size, so its magnons may be far off.", "The response is on a k-mesh of 512 points, with a smearing of 0.1 eV.", "A metal's distant couplings converge slowly. In our test on 142 metals of up to 16 atoms, by the force theorem, a k-mesh 1.5 times as fine, with the couplings faded out by 36 Å, changed the mean-field temperature by a median 1%. It changed those stiffnesses and magnon speeds that we would give as values by a median 3%, and one in ten by over 14%, and it reversed the order's stability against small turns in 9 of the metals.", "The remaining notes are on the crystal's structure and ground state.", "The magnetic order is undecided, since a rougher run with opposed spins, which are slight within the atomic spheres, ended near or below parallel spins and wasn't followed up."]}, "run_times": {"this_property": ["r²SCAN single point (6 atoms, 100 k-points, spin-polarised, light settings): 11 s on 4 vCPUs (AMD EPYC).", "r²SCAN single point with exchange couplings (6 atoms, 512 k-points, spin-polarised): 19 min on 8 vCPUs (Intel Xeon).", "UppASD, classical Heisenberg Monte Carlo temperature scan with the model's ground state and spin waves (4 spins and 2,924 couplings per cell, supercells of some thousands of spins): 4.2 min on 4 vCPUs (AMD EPYC).", "Together these used 2.8 vCPU-hours."]}}